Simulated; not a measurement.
{"formula": "NaZnP", "space_group": "P4/nmm", "property": "point defect", "of": {"defect": "Pm on Na's site"}, "method": {"name": "HSE06 supercell at one k-point, with the atoms held where r²SCAN left them after a search in PBEsol, and corrected for its size, with the 4f electrons of Pm held in the core, as many as Pm³⁺ has", "program": "VASP 6.6.1, with our DFT code for the band gap and the permittivities, and pydefect 0.10.1 for the correction", "known_error": "This sort of defect wasn't checked systematically, but donors' levels deeper than 0.1 eV were 0.3 eV from measured ones on average, and anion vacancies' 0.5 eV; any level at which the 4f shell of Pm gains or loses an electron is missing, and so is any charge that needs one."}, "notes": ["Charges from +2 to −2 were calculated, in a supercell of 48 atoms whose images lie 10.6 Å apart. There, at one mean-value k-point, away from Γ, VASP relaxed 20 defect structures with PBEsol, and then, with r²SCAN, the best at each charge that the defect held. A relaxation stops, often at its first step in the second functional, once it is predicted to gain under 4 meV more in the first or 8 meV in the second, and that gain is counted. One that runs out of steps may have up to 50 meV left. The size correction (after Kumagai and Oba) uses a static permittivity of 10.8 to 18.2 by axis.", "The 4f electrons of Pm are held in the core, so any band edge, level or trapping that they would bring is left out.", "Each charge's spin was chosen at a k-point that splits degenerate levels, and in PBEsol unless another came close there, so a higher one may be the true one. Only the nearest neighbours are listed, so longer bonds may be left out.", "The remaining notes are on the crystal's structure and ground state.", "A real form can lie above another if it is made at high pressure or temperature. DFT can also misrank two forms, as r²SCAN puts rutile above anatase, and hcp Co above bcc.", "The gap in r²SCAN is typically 20 to 30% too narrow, by our tests."], "caution": "The crystal's structure or ground state is in some doubt; see the notes after the results.", "values": {"host_band_gap_eV": 1.77, "stable_charges": [2, 1, 0], "transition_levels": [{"charges": "+2/+1", "above_valence_band_eV": 1.18, "below_conduction_band_eV": 0.58}, {"charges": "+1/0", "above_valence_band_eV": 1.69, "below_conduction_band_eV": 0.08}]}, "structure": {"origin_choice": 2, "cell": {"a": 4.03, "c": 6.864}, "sites": [["Na", "2c", 0.25, 0.25, 0.3552], ["Zn", "2a", 0.75, 0.25, 0], ["P", "2c", 0.25, 0.25, 0.7886]], "relaxed_in": "r²SCAN", "starting_structure": "a calculated one from the Materials Project"}, "ground_state": {"method": "r²SCAN", "program": "our DFT code", "energy_above_hull_meV_per_atom": 21, "magnetic_order": "none"}, "notes_on_the_results": {"notes": ["VASP then ran HSE06 on three of the defect's structures and on the perfect cell, with the atoms held. Those are the states that were stable in r²SCAN or might become so, and the hybrid hasn't tested any other charge. The valence-band top is the perfect cell's highest level, moved by r²SCAN's step from its k-point to the true top, and the gap of 1.8 eV is HSE06's by our DFT code.", "As the Fermi level rises through the gap, the defect's charge goes from +2 to +1, then 0. (+2/+1) lies 1.18 eV above the valence-band top and 0.58 eV below the conduction-band bottom. (+1/0) lies 1.69 eV above the valence-band top and 0.08 eV below the conduction-band bottom. No negative state was found to be stable in the gap.", "Counting from the valence-band top, the study from r²SCAN's energies, in the same gap, has (+2/+1) at 1.22 eV; (+1/0) at 1.68 eV. Not all of that study's levels are settled.", "At a charge of +2, it has 5 P at 2.93 to 2.97 Å, 4 Zn at 3.17 Å and 4 Na at 3.64 Å, where Na had 5 P at 2.97 to 3.02 Å, 4 Zn at 3.16 Å and 4 Na at 3.47 Å. At a charge of +1, with one unpaired electron and 62% of the atoms' spin on one Pm, it has 5 P at 2.92 to 2.99 Å, 4 Zn at 3.15 Å and 4 Na at 3.61 Å, where Na had 5 P at 2.97 to 3.02 Å, 4 Zn at 3.16 Å and 4 Na at 3.47 Å. At a charge of 0, with two unpaired electrons and 61% of the atoms' spin on one Pm, it has 5 P at 2.98 to 3.01 Å, 4 Zn at 3.15 Å and 4 Na at 3.54 to 3.56 Å, where Na had 5 P at 2.97 to 3.02 Å, 4 Zn at 3.16 Å and 4 Na at 3.47 Å.", "The remaining notes are on the crystal's structure and ground state.", "The crystal lies 21 meV per atom above another structure of this formula, one built by analogy with a form of KZnP, in space group P6_3/mmc."]}, "run_times": {"this_property": ["Our DFT code, r²SCAN single point (6 atoms, 96 k-points): 4 s on 4 vCPUs (AMD EPYC).", "Our DFT code, HSE06 single point with band energies (6 atoms, 128 k-points, bands at 3 k-points): 28 s on 16 vCPUs (AMD EPYC).", "Our DFT code, r²SCAN single point with band energies (6 atoms, 245 k-points, bands at 4 k-points): 4 s on 4 vCPUs (AMD EPYC).", "Our DFT code, r²SCAN DFPT Γ-point phonons, permittivity and Born charges with their ground state (6 atoms, 192 k-points, 1,352-point k-mesh for the density and further k-points of its own for the field's response): 36 s on 16 vCPUs (Intel Xeon).", "pydefect, finite-size charge corrections, 22 runs: 2 to 3 s each on 4 vCPUs, summing to 53 s.", "Its runs, timed or not, include those on the perfect crystal, and the semilocal search for the defect's structures."]}}